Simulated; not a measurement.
{"formula": "Ce6SbS12", "space_group": "R-3", "property": "orbital make-up of the electronic states", "method": {"name": "r²SCAN+rVV10, with Löwdin's projections of the states", "program": "our DFT code", "known_error": "In our tests on 61 crystals, our DFT code and VASP agreed within 0.05 eV on a centre and 1 point on a share nine times in ten, but another choice of orbitals often changes a share by 10 to 60% of itself, and typically moves a centre by 0.1 eV, or by 0.3 for an early metal's d and 0.7 for a metal's p."}, "notes": ["Our DFT code projects the states on free atoms' orbitals, made orthogonal by Löwdin's method, and our own script averages over energy, so counts and shares are approximate.", "A shell's centre is the mean energy of the middle 80% of its filled states, over all its element's atoms, and its marks are the means around their 10% and 90% points. Its count includes its share of the bonds, so a formally empty shell has one too.", "Energies are from the Fermi level, and states are counted down to −12 eV, or −17 for Ce 5d, Sb 5s, Sb 5p and S 3p. A shell may have gaps between its marks, so its centre is a mean and needn't be a level. Weight in a distant band can pull a mark far out, and the centre too.", "Densities of states are of both spins, and are converged to about 5%, except beside narrow peaks and in dips. Those at the Fermi level are averaged over about 0.1 eV, so beside a steep edge they take in its tail.", "Most metals' empty p shells aren't projected on, so their neighbours' counts and shares take in part of that weight.", "The d shell of Ce is wide enough to take in part of the neighbours' states, so its weight in the filled states and at the Fermi level can be too high.", "These states are calculated without spin–orbit coupling, which would split Ce 4f and Sb 5p.", "The remaining notes are on the crystal's structure and ground state.", "r²SCAN leaves the 4f electron of trivalent Ce at the Fermi level, which can make an insulator a metal. A partly filled 4f shell has several states in r²SCAN, and a calculation can end in one that is up to 0.1 eV per atom above the lowest.", "r²SCAN+rVV10 can give a metal moments that are too large, or that the real one lacks, and can choose the wrong order."], "caution": "The crystal's structure or ground state is in some doubt; see the notes after the results.", "values": {"filled_shells": {"Ce 5d": {"electrons_per_atom": 1.9, "centre_eV": null, "lower_mark_eV": null, "upper_mark_eV": -1.9}, "Ce 4f": {"electrons_per_atom": 1.1, "centre_eV": -0.64, "lower_mark_eV": -2.5, "upper_mark_eV": 0.0}, "Sb 5s": {"electrons_per_atom": 1.6, "centre_eV": -9.52, "lower_mark_eV": -14.1, "upper_mark_eV": -1.6}, "Sb 5p": {"electrons_per_atom": 2.3, "centre_eV": null, "lower_mark_eV": null, "upper_mark_eV": -3.0}, "S 3p": {"electrons_per_atom": 4.6, "centre_eV": -2.73, "lower_mark_eV": -4.3, "upper_mark_eV": -1.5}}, "states_at_the_fermi_level_per_eV_per_atom": null, "mean_states_per_eV_per_atom_in_ranges_from_the_fermi_level": {"−1.5 to 0 eV": 0.4, "−0.3 to 0 eV": 0.83, "0 to 0.3 eV": 0.46, "0 to 1.5 eV": 1.87}, "shares_at_the_fermi_level_percent": {"Ce 4f": 95, "S 3p": 3, "Ce 5d": 1, "Sb 5s": 1}, "states_at_the_fermi_level_per_eV_per_atom_of_its_element": null}, "structure": {"cell": {"a": 12.15, "c": 11.392}, "sites": [["Ce", "18f", 0.0493, 0.2683, 0.6446], ["Sb", "3a", 0, 0, 0], ["S", "18f", 0.0342, 0.2193, 0.3971], ["S", "18f", 0.0561, 0.2059, 0.887]], "relaxed_in": "r²SCAN+rVV10", "starting_structure": "a calculated one from the Alexandria database"}, "ground_state": {"method": "r²SCAN+rVV10", "program": "our DFT code", "energy_above_hull_meV_per_atom": 48, "magnetic_order": "antiferromagnetic", "kind_of_order_is_decided_in_this_method": false}, "notes_on_the_results": {"notes": ["Part of Ce 5d lies far down, among the s bands, which pull its lower mark down to −12.3 eV, and can pull its centre too, which comes out at −4.15 eV, so neither is given as a value.", "Part of Sb 5p lies far down, among the s bands, which pull its lower mark down to −12.8 eV, and can pull its centre too, which comes out at −6.26 eV, so neither is given as a value.", "No value is given for the states at the Fermi level, since the states vary too steeply with energy there for an average to describe them.", "Within 1.5 eV of the Fermi level the density of states, per eV and atom and averaged over about 0.1 eV, is highest (6.47) at +1.45 eV. Unaveraged, it is under 0.002, as in a gap or a very light band, from about −1.16 to −0.46 eV.", "The remaining notes are on the crystal's structure and ground state.", "The magnetic order is undecided, since the lowest states are too close to rank with confidence."]}, "run_times": {"this_property": ["Our DFT code, r²SCAN+rVV10 single point with density of states, with its SCF unconverged (38 atoms, 60 k-points, 378-point k-mesh for the density of states, spin-polarised): 16 min on 16 vCPUs (Intel Xeon).", "Our DFT code, r²SCAN+rVV10 single point with density of states (38 atoms, 60 k-points, 378-point k-mesh for the density of states, spin-polarised): 77 min on 32 vCPUs (Intel Xeon).", "Together these used 45 vCPU-hours."]}}